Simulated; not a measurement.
{"formula": "SrN2", "space_group": "I4/mmm", "property": "electron–phonon coupling and superconductivity", "method": {"name": "An attempt at harmonic phonons and their coupling to the electrons by linear response in r²SCAN, without spin–orbit coupling, and then at the isotropic Eliashberg equations, with an assumed μ* of 0.13, the conventional value (arXiv:cond-mat/9604124), which we take at the phonons' root mean square energy", "program": "dft", "known_error": "In our tests on 39 superconductors it gave 0.3 to 5.5 times the measured transition temperature, and typically 1.3 times, on 20 its λ was typically 1.5 times the value inferred from experiment, and a few metals that hardly superconduct, or don't, got transitions of up to 12 K."}, "notes": ["The remaining notes are on the crystal's structure and ground state.", "The measured crystal that matches it was made under high pressure, and may be only metastable at normal pressure.", "r²SCAN makes azides too stable beside N₂. So an azide can seem stable though the real one would release energy by giving off N₂."], "caution": "Some of these results are doubtful; see the notes after them.", "values": {"electron_phonon_coupling_lambda": null, "superconducting_temperature_K": null}, "structure": {"cell": {"a": 3.832, "c": 6.302}, "sites": [["Sr", "2a", 0, 0, 0], ["N", "4e", 0, 0, 0.4001]], "relaxed_in": "r²SCAN", "starting_structure": "a measured one from the Crystallography Open Database"}, "ground_state": {"method": "r²SCAN", "program": "dft", "energy_above_hull_meV_per_atom": 0, "magnetic_order": "antiferromagnetic"}, "notes_on_the_results": {"notes": ["No value is given. The ground state has moments, which a run in PBEsol didn't keep, and this calculation is of the crystal without them.", "The run for the linear response has 12.5 times as many states at the Fermi level as the ground state's, so its coupling could be that of another state. Relaxed again, its volume is 1.8% smaller. The run's numbers follow all the same. They may be far off.", "The DFT code relaxed the crystal again in r²SCAN, where its volume is 1.8% smaller. Linear response gave its harmonic phonons and their coupling to the electrons, on a mesh that stands for a supercell 12 Å wide. The electrons' smearing of 0.4 eV, with which the phonons were calculated, can hide a weak charge-density wave. For the sums over the Fermi surface, the phonons and their coupling were interpolated onto a much denser mesh.", "Coupling: λ = 0.31, with 0.47 states per eV per atom at r²SCAN's Fermi level. The phonons that couple have a logarithmic mean of 22.8 meV and a root mean square of 41.1 meV, so λ⟨ω²⟩ = 521 meV². That product goes inversely as the mass of the atoms that move, so it weighs light atoms most, and compares the strength of scattering only between crystals of like masses. The highest phonon is 194.2 meV.", "Phonons under 28.5 meV give half of λ. By wavevector, the 40% of the zone that couples most strongly gives half. The three lowest of the 9 branches give 43%. By the atoms that move, Sr gives 0.13 and N gives 0.18.", "Transition: the isotropic Eliashberg equations give none down to 0.1 K with an assumed repulsion of μ* = 0.13, and 0.15 K with 0.10.", "The coupling makes the electrons 1 + λ = 1.31 times as heavy, and with that their heat capacity over the temperature is γ = 4.39 mJ/(mol K²) per formula unit. The bands alone give a plasma energy of E = 5.1 eV and a Fermi speed of v = 0.57 × 10⁶ m/s, in the mean over directions. With no isotropic transition, no gap, penetration depth or coherence length is given.", "With an eighth of the points on the mesh for the Fermi surface, λ comes out within 1%. The full mesh's density of states is within 3% of the converged one. The phonons' own mesh wasn't refined. At q = (0.5, 0, 0.5) in the reciprocal axes of the cell that is given, where a distortion would double the primitive cell, the phonons are merely interpolated, so an instability there could be missed.", "The remaining notes are on the crystal's structure and ground state.", "Only some starts reach its moments, and DFT often gives such a metal moments that the real one lacks, so this one's may not be real.", "The ground state's bands, in r²SCAN, touch or overlap only slightly, and that functional can close a real gap."]}, "run_times": {"this_property": ["r²SCAN single point (3 atoms, 200 k-points): 4 s on 4 vCPUs (AMD EPYC).", "r²SCAN relaxation (3 atoms, 800 k-points, 5 steps): 6 s on 4 vCPUs (AMD EPYC).", "r²SCAN relaxation (3 atoms, 4,800 k-points, 4 steps): 7 s on 16 vCPUs (AMD EPYC).", "r²SCAN DFPT electron–phonon coupling with its ground state, Boltzmann resistivity and Eliashberg equations (3 atoms, 864 k-points, 32-point q-mesh, 16,384-point fine k- and q-mesh): 15 min on 16 vCPUs (AMD EPYC).", "Together these used 4.1 vCPU-hours."]}}